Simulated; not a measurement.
{"series": "The residual resistivity of CuAl (space group C2/m) with defects, about 12 for each 100 of all the crystal's sites", "what_changes": "the defect", "about": "These values are gathered from the members' own records, and the series may have further members that aren't given here. A pair of members is compared in the methods that have both. The methods disagree on it if two put it in opposite orders, each by more than any stated margin, and it's otherwise too close to tell if one is within that margin. Signs are counted likewise. A percentage is null where the mean size is within the margin. Agreement between methods doesn't show that they're right.", "quantities": [{"quantity": "the residual resistivity, in µΩ·cm", "methods_and_checks": ["The Kubo–Greenwood formula on plane-wave DFT in VASP, with our own extrapolation from an added scattering rate η to none, in three random supercells of about 200 sites, with their atoms at rest after relaxations by a learned potential and then PBEsol. The cells' scatter leaves a value unsure by several per cent or more, in all the methods alike, so close members' order is unsure. We didn't calculate whether a crystal would hold so much disorder. We compared about 680 of our results with about 3 defects for each 100 sites, in PBEsol, with the dilute limit by another method and program, which they needn't match exactly. In hosts with ample carriers, about 530 defects with no spin gave a median of 0.99 times that limit, with four fifths between 0.78 and 1.22 times, and all between 0.3 and 2.5. Another 70 weak scatterers, whose limit is under 5 µΩ·cm, gave 0.8 to 2.3 times, and 34 that were run with spin 0.2 to 1.9. In semimetals and other hosts with few carriers, 46 gave 0.1 to 3.3 times. That leaves out the cases that we call unresolved and ten whose guests lay in another place, and no larger amount was compared. The functionals share these errors, so their spread is no bound on them. This method narrowly passed its lab check on crystals. r²SCAN (or PBEsol, for three with moments) was off by a factor of 1.32 on average, where our limit for passing is 1.35, against the measured residual resistivities of 21 crystals with 2 to 26% of vacancies or solutes. It gave 0.6 to 1.3 times the measured value, but 3.5 times for one nitride whose perfect crystal is unstable. It put in the right order all ten pairs that differ only in amount, and whose measured values differ by over 20%. None had interstitials or exchanged atoms, and none was of NiAl, TiN, Ru, Mo, Rh or Ir."], "members": [{"member": "Al on sites of Cu", "r²SCAN": 47.9, "PBEsol": 42.5, "LDA": 41.0}, {"member": "Cu on sites of Al", "note": "A cell changed its shape by 3%, which a film's surroundings might not allow.", "r²SCAN": 22.9, "PBEsol": 21.4, "LDA": 21.3}, {"member": "vacancies on sites of Al", "note": "In the relaxation up to 72% of a cell's atoms on sites moved by over 0.6 Å, so the lattice has partly rebuilt itself, and the name says only how it began. A cell changed its shape by 10%, which a film's surroundings might not allow. A relaxation stopped early, with forces of up to 0.24 eV/Å and pressures of up to 0.5 GPa.", "r²SCAN": 51.3, "PBEsol": 47.8, "LDA": 46.5}, {"member": "vacancies on sites of Cu", "r²SCAN": 26.6, "PBEsol": 24.8, "LDA": 24.7}], "agreement": {"margin": 2.0, "all methods": {"on_each_member's_sign": {"agree": 4, "disagree": 0}, "on_each_pair's_order": {"agree": 6, "disagree": 0}}, "PBEsol against r²SCAN": {"on_each_member's_sign": {"agree": 4, "disagree": 0}, "on_each_pair's_order": {"agree": 6, "disagree": 0}, "mean_difference": -3.05, "mean_absolute_difference_as_percent_of_the_mean_size": 8.2, "mean_absolute_difference_in_changes_between_members_as_percent_of_their_mean_size": 12.6}, "LDA against r²SCAN": {"on_each_member's_sign": {"agree": 4, "disagree": 0}, "on_each_pair's_order": {"agree": 6, "disagree": 0}, "mean_difference": -3.8, "mean_absolute_difference_as_percent_of_the_mean_size": 10.2, "mean_absolute_difference_in_changes_between_members_as_percent_of_their_mean_size": 17.7}}}]}